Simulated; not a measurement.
{"material": "amorphous C₅₂Si₂₆N₂₂ at 2.565 g/cm³", "family": "covalent amorphous films", "design": {"base": "C", "second": "Si", "second_percent": 26, "third": "N", "third_percent": 22, "fourth": null, "fourth_percent": 0, "packing": 84}, "nominal_atomic_percent": {"C": 52.0, "N": 22.0, "Si": 26.0}, "method": "One cell of this glass, which learned potentials quenched from the melt and DFT then relaxed. One cell's values scatter about the glass's. Springs hindered gas molecules from forming while it was hot, and where there is Si they also hinder any O from bonding to C or H. The density is an input. So fast a quench leaves far more dangling bonds than a real film has, and the composition may really crystallise or unmix. VASP then calculated the cells in r²SCAN+rVV10 at one k-point, without spin. A cell counts as relaxed if no force is over 0.15 eV/Å. A learned potential proposes how the ions follow a strain or a field, and directions in which it slides are pinned. That can leave one cell's modulus a fifth too high. The moduli are Voigt's averages, an upper bound. Neighbours are counted within 0.4 Å of the sum of their covalent radii but not across four-membered rings, and their means are over the atoms other than hydrogen. The mean bond length averages each kind of bond's median, and leaves out bonds to hydrogen. The formation energy is from the elements' crystals and molecules, whose runs had their own cutoff and k-meshes, with no correction. The electrons' responses are plain r²SCAN's. The spectrum is of independent electrons on a finer mesh, with the empty bands raised by HSE06's shift. The index is at 633 nm, from ε∞ in a finite field, with that spectrum's dispersion. A defect's absorption can pull a cell's index below √ε∞.", "check_against_measurements": {"summary": "Against measurements on deposited films, at their measured densities, this method's mean error, and its root-mean-square error in a change, were: Young's modulus 15% high and 31% (9 cases, and 4 with no value); index 31% high and 76% (10 cases, and 7 with no value); dielectric constant κ 4% low and 23% (13 cases, and 1 with no value). Over amorphous materials of all sorts, they were 1% high and 2% for 50 bond lengths, and 1% high and 13% for 53 coordination numbers. The index did no better than predicting no change. No formation energy or thermal conductivity was compared.", "properties": {"Young's modulus": {"bar": "missed, with an error in a change of 31%, against a bar of 22% and 143% for predicting no change", "least_change_taken_as_resolved": "37%"}, "dielectric constant κ": {"bar": "missed, with an error in a change of 23%, against a bar of 15% and 40% for predicting no change", "least_change_taken_as_resolved": "27%"}, "mean bond length": {"bar": "missed, with an error in a change of 2.7% among films, against a bar of 2% and 22% for predicting no change", "least_change_taken_as_resolved": "4%"}, "mean coordination number": {"bar": "missed, with an error in a change of 13% (15% among films), against a bar of 10% and 69% for predicting no change", "least_change_taken_as_resolved": "17%"}}, "failed": {"refractive index": "an error in a change of 76%, against a bar of 3.5% and 18% for predicting no change"}}, "doubts": ["Its gap in r²SCAN is under 0.25 eV on the spectrum's finer mesh, and defect levels often inflate such a cell's ε∞, which here is 8.5."], "atoms_in_the_cell": {"C": 52, "N": 22, "Si": 26}, "density_g_per_cm3": 2.565, "youngs_modulus_gpa": 246.314, "mean_coordination": 3.36, "mean_bond_length_angstrom": 1.672, "formation_energy_ev_per_atom": 0.011, "pressure_gpa": -4.086, "bulk_modulus_gpa": 142.161, "shear_modulus_gpa": 101.679, "electronic_dielectric_constant": 8.544, "hse06_gap_between_levels_at_gamma_ev": 0.553, "failures": [], "structure_from_the_learned_potential": {"cubic_cell_side_angstrom": 10.249, "positions_angstrom": {"C": [[8.603, 0.089, 4.873], [0.497, 0.735, 9.229], [2.525, 5.699, 8.168], [2.796, 5.208, 2.966], [2.752, 3.682, 0.031], [1.717, 4.488, 8.268], [2.113, 6.276, 6.835], [6.838, 0.338, 9.308], [2.94, 0.248, 4.144], [1.204, 5.439, 6.223], [3.863, 0.187, 9.81], [2.476, 8.503, 2.8], [1.906, 0.925, 3.483], [7.494, 6.4, 3.691], [0.997, 0.198, 2.746], [10.24, 1.043, 2.14], [2.693, 3.474, 1.435], [8.233, 1.199, 3.815], [9.908, 2.943, 0.75], [1.31, 9.157, 2.321], [6.216, 9.486, 4.743], [1.854, 4.783, 3.922], [3.262, 9.18, 3.789], [1.449, 1.128, 0.052], [0.878, 4.252, 7.111], [9.461, 3.273, 4.924], [8.133, 5.22, 4.219], [0.663, 5.55, 4.771], [6.538, 3.144, 0.035], [9.846, 1.544, 8.736], [7.542, 9.534, 5.377], [1.846, 3.37, 4.35], [4.042, 3.7, 9.741], [1.838, 2.394, 3.394], [5.17, 3.463, 0.344], [5.053, 3.795, 1.779], [8.704, 2.643, 1.456], [8.019, 7.517, 2.985], [9.006, 1.502, 2.457], [9.468, 4.761, 4.697], [1.757, 2.694, 1.994], [0.745, 1.946, 1.184], [8.384, 2.616, 4.395], [3.716, 4.142, 2.236], [6.411, 3.545, 2.309], [7.289, 3.166, 1.276], [0.147, 3.821, 9.946], [1.509, 3.91, 9.57], [5.978, 0.564, 8.101], [8.943, 2.361, 8.258], [2.695, 0.68, 10.215], [9.397, 7.753, 2.974]], "N": [[9.03, 7.197, 5.94], [8.34, 5.226, 7.843], [3.778, 1.512, 6.898], [6.198, 1.817, 7.61], [5.771, 2.212, 4.811], [0.933, 8.647, 5.522], [3.506, 7.03, 0.38], [6.273, 8.438, 0.399], [1.136, 6.894, 0.827], [9.319, 8.697, 10.214], [6.555, 6.175, 6.532], [1.085, 1.124, 6.103], [4.597, 6.926, 4.956], [7.468, 7.92, 8.23], [5.582, 6.019, 9.182], [4.747, 4.212, 6.881], [5.449, 4.74, 4.347], [5.338, 7.075, 2.168], [9.441, 9.523, 7.404], [3.375, 9.276, 6.684], [5.916, 10.246, 2.145], [1.47, 8.246, 8.539]], "Si": [[4.597, 8.613, 5.0], [7.275, 2.117, 8.959], [6.801, 3.65, 4.073], [6.95, 6.28, 8.175], [0.089, 9.256, 8.844], [5.184, 5.503, 5.807], [1.974, 8.117, 6.823], [2.094, 6.991, 9.602], [8.178, 5.747, 6.106], [2.606, 6.854, 1.898], [0.034, 8.126, 1.394], [9.523, 4.118, 8.302], [7.659, 8.883, 9.618], [6.297, 0.831, 3.814], [0.794, 2.818, 5.791], [4.314, 4.882, 8.427], [8.241, 8.478, 6.774], [5.564, 10.193, 0.441], [5.098, 2.515, 6.38], [6.448, 8.499, 2.288], [4.173, 0.145, 7.929], [10.168, 10.092, 5.911], [2.745, 0.614, 5.904], [10.221, 7.385, 4.677], [5.648, 6.265, 3.632], [5.196, 6.969, 0.391]]}}, "structure_relaxed_by_dft": {"cubic_cell_side_angstrom": 10.249, "positions_angstrom": {"C": [[8.585, 0.104, 4.852], [0.464, 0.736, 9.247], [2.527, 5.712, 8.182], [2.776, 5.183, 2.958], [2.768, 3.562, 0.013], [1.733, 4.495, 8.279], [2.149, 6.281, 6.841], [6.834, 0.344, 9.308], [2.943, 0.261, 4.115], [1.243, 5.441, 6.222], [3.867, 0.225, 9.797], [2.498, 8.515, 2.761], [1.896, 0.945, 3.476], [7.495, 6.412, 3.72], [0.998, 0.202, 2.732], [10.232, 1.04, 2.142], [2.682, 3.446, 1.429], [8.218, 1.221, 3.801], [9.919, 2.945, 0.768], [1.344, 9.184, 2.27], [6.206, 9.512, 4.715], [1.862, 4.788, 3.956], [3.255, 9.18, 3.781], [1.411, 1.114, 0.045], [0.937, 4.257, 7.115], [9.416, 3.273, 4.96], [8.112, 5.238, 4.186], [0.698, 5.559, 4.798], [6.569, 3.199, 0.03], [9.798, 1.534, 8.757], [7.537, 9.55, 5.357], [1.888, 3.381, 4.393], [4.067, 3.627, 9.716], [1.795, 2.41, 3.416], [5.173, 3.415, 0.341], [5.036, 3.743, 1.784], [8.695, 2.649, 1.464], [8.03, 7.534, 2.995], [8.993, 1.514, 2.451], [9.406, 4.806, 4.807], [1.701, 2.713, 2.022], [0.733, 1.954, 1.201], [8.371, 2.627, 4.377], [3.694, 4.102, 2.234], [6.39, 3.51, 2.304], [7.3, 3.18, 1.277], [0.177, 3.788, 9.947], [1.543, 3.848, 9.565], [5.981, 0.591, 8.095], [8.914, 2.355, 8.24], [2.65, 0.635, 10.203], [9.386, 7.791, 2.96]], "N": [[9.03, 7.218, 5.928], [8.493, 5.322, 7.953], [3.745, 1.542, 6.877], [6.17, 1.845, 7.632], [5.77, 2.221, 4.836], [0.934, 8.654, 5.51], [3.502, 7.008, 0.365], [6.29, 8.406, 0.397], [1.112, 6.907, 0.807], [9.308, 8.702, 10.174], [6.641, 5.962, 6.562], [1.08, 1.121, 6.097], [4.656, 6.947, 5.033], [7.417, 7.932, 8.183], [5.587, 6.014, 9.187], [4.683, 4.224, 6.88], [5.429, 4.739, 4.333], [5.338, 7.064, 2.175], [9.444, 9.526, 7.381], [3.371, 9.303, 6.672], [5.947, 10.236, 2.126], [1.467, 8.247, 8.518]], "Si": [[4.599, 8.633, 4.996], [7.272, 2.139, 8.996], [6.795, 3.658, 4.054], [6.99, 6.25, 8.194], [0.086, 9.256, 8.816], [5.202, 5.479, 5.814], [1.985, 8.125, 6.807], [2.083, 7.003, 9.604], [8.305, 5.707, 6.168], [2.592, 6.843, 1.887], [0.026, 8.166, 1.372], [9.547, 4.081, 8.335], [7.641, 8.894, 9.581], [6.286, 0.864, 3.775], [0.779, 2.812, 5.783], [4.334, 4.862, 8.463], [8.232, 8.485, 6.749], [5.538, 10.171, 0.427], [5.061, 2.541, 6.381], [6.458, 8.495, 2.28], [4.164, 0.206, 7.923], [10.164, 10.096, 5.886], [2.745, 0.624, 5.872], [10.232, 7.38, 4.677], [5.637, 6.273, 3.652], [5.19, 6.961, 0.404]]}}, "run_times": ["melt and quenches on learned NEPs in LAMMPS, and an anneal on PET-MAD-S 1.6, 6 runs (100 atoms): 5,557 to 5,760 s each on 4 vCPUs (AMD EPYC).", "r²SCAN+rVV10 relaxation in VASP, 6 runs (100 atoms): 255 to 823 s each on 16 vCPUs (AMD EPYC, Intel Xeon).", "r²SCAN response to a field in VASP, with no result: 46 s on 16 vCPUs (AMD EPYC).", "r²SCAN+rVV10 elastic constants in VASP, 6 runs (100 atoms): 578 to 1,518 s each on 16 vCPUs (AMD EPYC, Intel Xeon).", "HSE06 levels in VASP, 4 runs (100 atoms): 63 to 508 s each on 16 vCPUs (AMD EPYC, Intel Xeon).", "r²SCAN optical spectrum in VASP, 4 runs (100 atoms): 386 to 500 s each on 16 vCPUs (AMD EPYC, Intel Xeon).", "r²SCAN response to a field in VASP, 3 runs (100 atoms): 1,387 to 2,911 s each on 16 vCPUs (AMD EPYC, Intel Xeon).", "r²SCAN+rVV10 force constants in VASP, 3 runs (100 atoms): 428 to 486 s each on 16 vCPUs (Intel Xeon)."]}